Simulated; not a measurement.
{"formula": "Li2Mo2O5(SeO3)2", "space_group": "Pmn2_1", "property": "a calculation that gave no result", "of": "the gap in a hybrid made for molecules, with unscreened exchange at long range", "method": {"name": "a long-range corrected hybrid, starting from the crystal as relaxed in r²SCAN", "program": "The DFT code for the ground state", "settings": {"hybrid": "CAM-B3LYP"}, "in_general": "CAM-B3LYP (Yanai et al., 2004) and LC-ωPBE (Vydrov and Scuseria, 2006) lack a crystal's screening. Spin–orbit coupling and zero-point motion are left out. Allowing for those, in our tests CAM-B3LYP's gaps were 1 to 3 eV too wide in semiconductors and main-group oxides, and LC-ωPBE's 4 to 5, reaching 5 and 7 with partly filled d shells. CAM-B3LYP was within about 1 eV in alkali halides and alkaline-earth fluorides. The DFT code gives the levels and the moments. Our own scripts find the band edges, taking levels between the k-mesh's points from a like hybrid of shorter range."}, "notes": ["Its times may leave out other runs that it had begun."], "structure": {"cell": {"a": 8.288, "b": 16.69, "c": 19.266}, "sites": [["Li", "2a", 0, 0.0037, 0], ["Li", "2a", 0, 0.015, 0.4855], ["Li", "2a", 0, 0.4933, 0.2531], ["Li", "2a", 0, 0.4986, 0.732], ["Li", "4b", 0.2256, 0.3391, 0.4943], ["Li", "4b", 0.2266, 0.1652, 0.2415], ["Li", "4b", 0.2319, 0.6729, 0.4866], ["Li", "4b", 0.2318, 0.8369, 0.245], ["Mo", "4b", 0.2017, 0.8621, 0.5709], ["Mo", "4b", 0.2029, 0.8431, 0.0628], ["Mo", "4b", 0.204, 0.0017, 0.8456], ["Mo", "4b", 0.2047, 0.6481, 0.8163], ["Mo", "4b", 0.2065, 0.489, 0.0949], ["Mo", "4b", 0.2073, 0.3504, 0.813], ["Se", "2a", 0, 0.0103, 0.2221], ["Se", "2a", 0, 0.1718, 0.8798], ["Se", "2a", 0, 0.2364, 0.3898], ["Se", "2a", 0, 0.2633, 0.6381], ["Se", "2a", 0, 0.2664, 0.1146], ["Se", "2a", 0, 0.4649, 0.9268], ["Se", "2a", 0, 0.5189, 0.4684], ["Se", "2a", 0, 0.6575, 0.1242], ["Se", "2a", 0, 0.7057, 0.6758], ["Se", "2a", 0, 0.7813, 0.3683], ["Se", "2a", 0, 0.7994, 0.9196], ["Se", "2a", 0, 0.9838, 0.678], ["O", "2a", 0, 0.0048, 0.7649], ["O", "2a", 0, 0.0069, 0.8964], ["O", "2a", 0, 0.1029, 0.2505], ["O", "2a", 0, 0.1818, 0.6839], ["O", "2a", 0, 0.2676, 0.8486], ["O", "2a", 0, 0.274, 0.0308], ["O", "2a", 0, 0.3121, 0.4442], ["O", "2a", 0, 0.4009, 0.7913], ["O", "2a", 0, 0.4798, 0.0143], ["O", "2a", 0, 0.4917, 0.1433], ["O", "2a", 0, 0.5999, 0.7867], ["O", "2a", 0, 0.6135, 0.4907], ["O", "2a", 0, 0.7253, 0.8592], ["O", "2a", 0, 0.7526, 0.0929], ["O", "2a", 0, 0.7873, 0.6228], ["O", "2a", 0, 0.8029, 0.2856], ["O", "2a", 0, 0.891, 0.0327], ["O", "2a", 0, 0.916, 0.5505], ["O", "4b", 0.155, 0.1961, 0.1338], ["O", "4b", 0.1552, 0.2491, 0.5757], ["O", "4b", 0.1558, 0.2573, 0.3307], ["O", "4b", 0.1566, 0.7285, 0.7302], ["O", "4b", 0.1564, 0.4748, 0.5171], ["O", "4b", 0.1558, 0.6152, 0.0787], ["O", "4b", 0.1578, 0.9637, 0.2683], ["O", "4b", 0.1596, 0.4004, 0.9177], ["O", "4b", 0.159, 0.7116, 0.378], ["O", "4b", 0.1603, 0.1322, 0.8352], ["O", "4b", 0.1624, 0.9196, 0.6726], ["O", "4b", 0.1628, 0.7711, 0.9695], ["O", "4b", 0.1685, 0.9847, 0.4139], ["O", "4b", 0.168, 0.0906, 0.5249], ["O", "4b", 0.1693, 0.4108, 0.2687], ["O", "4b", 0.1698, 0.066, 0.0406], ["O", "4b", 0.1689, 0.5718, 0.2926], ["O", "4b", 0.1721, 0.4924, 0.6647], ["O", "4b", 0.1987, 0.8716, 0.1483], ["O", "4b", 0.2004, 0.7904, 0.5071], ["O", "4b", 0.2163, 0.9012, 0.8287], ["O", "4b", 0.222, 0.6112, 0.899], ["O", "4b", 0.2351, 0.2868, 0.7438], ["O", "4b", 0.2371, 0.3885, 0.08]], "relaxed_in": "r²SCAN", "starting_structure": "a measured one from the Crystallography Open Database"}, "notes_on_the_results": {"notes": ["For this cell, the quick way to the hybrid's levels needs more memory than its run had here, and the other way might outlast the hours that it's given."]}, "run_times": {"this_calculation": ["The DFT code, check of an input that wasn't run, unfinished: 12 s on 32 vCPUs (AMD EPYC)."]}}